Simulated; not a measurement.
{"conductor": "Cu (fcc)", "boundary": "Σ7 (321)[-111] symmetric tilt boundary", "disorientation_deg": 38.2, "guest": "O", "series": ["The resistance that guests add to the Σ7 (321)[-111] symmetric tilt boundary of Cu (fcc)", "The resistance that O adds to conductors' grain boundaries"], "method": "Landauer transmission at zero bias between two semi-infinite perfect crystals, from plane-wave PAW DFT in our DFT code, in r²SCAN, PBEsol and LAK (the meta-GGA of Lebeda, Aschebrock and Kümmel), all on one structure. The junction's potential comes from a slab of 100 atoms, with about 15 Å or more of each crystal, k-points that span 38 Å or more, a Gaussian smearing of 0.1 eV and no search for lower electronic states. Each crystal's potential comes from a bulk run of its own. The plane waves fade out smoothly around 540 eV in r²SCAN, 510 eV in PBEsol and 570 eV in LAK. The conductance per area, G, is averaged over the electrons' energies at 300 K, with the atoms at rest, and is summed over 505 inequivalent k-points in r²SCAN, which the program refined. With G₁ and G₂ the perfect crystals' ballistic conductances, the specific resistance is 1/G − (1/G₁ + 1/G₂)/2, a formula that takes the arriving electrons' directions to be randomised. 1 fΩ m² is 10⁻¹⁵ Ω m². Those sizes and methods are of the cell with 4.18 guests per nm². The clean boundary has the same cutoffs, in its own repeat.", "structure_found_by": "The clean boundary is flat, ordered and at 0 K. 1,609 trials on interatomic potentials, ranked by the learned potential PET-MAD, proposed its forms. r²SCAN relaxed the best in a periodic bicrystal, whose boundaries are about 12 Å apart, and this is the lowest that ended soundly, or the simplest that ties with it. It was then set between two perfect crystals at r²SCAN's lattice, which were held at the offset of that bicrystal's grains, and r²SCAN relaxed the 18 Å between them again, in a slab with about 7 Å or more of each. At 1.05 guests per nm², a learned potential proposed the guest's sites, r²SCAN relaxed 6 of them, and the lowest sound one was taken. Each denser cell starts from that site in a smaller repeat, with no new search, so it needn't be the lowest form at its coverage, and whether it would form wasn't calculated. Every cell was relaxed as a bicrystal with guests at one of its two boundaries, whose grains could part and slide, and then between perfect crystals as the clean one was. The guests are an ordered array, and not a random one. The dilute guest had no moment over 0.1 μB, so no cell has spin.", "tests": "On 15 ordered grain boundaries in 11 conductors, 25 Å of each crystal in the slab changed the resistance by at most 0.5%. Relaxing a region about 10 Å thicker around each of those boundaries changed its resistance by at most 2%. As a second code, SIESTA with TBtrans repeated 200 of our smaller ordered boundaries in PBEsol, on the same structures and by the same formula. Of those, 95 had a guest, and 183 were drawn at random. It gave no result on 2 more. Our DFT code's whole resistance differed from SIESTA's by a median 1.3%, and by at most 20%. In seven null tests, in which the guest was the host's own atom in a shaken supercell, the resistance came within 1.5% of the clean boundary's, and our margin for a real change is twice that. Without the refined run, what the guests add in the main method moved by a median 0.2% of the clean boundary's resistance, and by at most 3%, in 51 cells of 19 cases. A null test at copper's coherent twin was then 3.6% off, so without that run the margin is 7% at a boundary that reflects under a tenth.", "lab_check": "We found no usable measurement of what a known amount of an impurity adds to a boundary's resistance. On elemental metals' clean boundaries this method missed its lab check, as in earlier studies, since real polycrystals resisted up to several times as much.", "the_dilute_site": {"about": "In r²SCAN, PBEsol and RPBE, on r²SCAN's structures, scaled to each method's lattice, at a fixed length and at 0 K. A negative energy favours the boundary over the guest's lowest site in the bulk. In 20 tests, twice the area moved such an energy by about 0.04 eV on average (3 to 6% of the mean size), and by 0.2 eV at most. The lab check above isn't of these energies.", "sort": "an added atom", "distance_from_the_boundary's_plane_A": 0.83, "segregation_energy_eV": {"r²SCAN": -0.91, "PBEsol": -0.96, "RPBE": -0.78}}, "by_coverage": [{"guests_per_nm2": 1.05, "guests'_spacing_along_their_rows_and_between_those_A": [9.1, 10.4], "doubts": ["Some of these results are doubtful; see the notes after them."], "results": {"r²SCAN": {"specific_resistance_fOhm_m2": 0.275, "conductance_per_fOhm_m2": 0.8708, "perfect_crystal's_ballistic_conductance_per_fOhm_m2": 1.14, "percent_of_channels_reflected": 23.9, "program's_estimate_of_the_k_sum's_error_in_the_conductance_percent": 0.5}, "PBEsol": {"specific_resistance_fOhm_m2": 0.272, "conductance_per_fOhm_m2": 0.8735, "perfect_crystal's_ballistic_conductance_per_fOhm_m2": 1.15, "percent_of_channels_reflected": 23.8, "program's_estimate_of_the_k_sum's_error_in_the_conductance_percent": 0.5}, "LAK": {"specific_resistance_fOhm_m2": 0.28, "conductance_per_fOhm_m2": 0.8649, "perfect_crystal's_ballistic_conductance_per_fOhm_m2": 1.14, "percent_of_channels_reflected": 24.2, "program's_estimate_of_the_k_sum's_error_in_the_conductance_percent": 0.5}}, "clean_boundary's_specific_resistance_fOhm_m2": {"r²SCAN": 0.157, "PBEsol": 0.155, "LAK": 0.162}, "added_resistance_fOhm_m2": {"r²SCAN": 0.118, "PBEsol": 0.117, "LAK": 0.118}, "added_as_percent_of_the_clean": {"r²SCAN": 75, "PBEsol": 75, "LAK": 73}, "agreement": "All 3 methods with a value have it raise the resistance, by 73% to 75%.", "in_r²SCAN": {"guest's_neighbours_within_1.25_times_its_shortest_bonds_A": {"Cu": [1.97, 2.0, 2.01, 2.04, 2.12]}, "widening_over_the_clean_boundary_A": 0.07, "grains'_slide_from_the_start_A": 0.22, "largest_change_in_a_distance_under_3.5_A_from_the_start_A": 0.15, "guest's_Bader_charge_e": -1.1}, "notes_on_the_results": {"doubts": ["In r²SCAN and PBEsol and LAK this cell or the clean one lacks the second, refined self-consistent run, so their difference is less sure."]}}, {"guests_per_nm2": 4.18, "guests'_spacing_along_their_rows_and_between_those_A": [4.4, 5.5], "doubts": ["Some of these results are doubtful; see the notes after them."], "results": {"r²SCAN": {"specific_resistance_fOhm_m2": 0.686, "conductance_per_fOhm_m2": 0.6405, "perfect_crystal's_ballistic_conductance_per_fOhm_m2": 1.14, "percent_of_channels_reflected": 44.0, "program's_estimate_of_the_k_sum's_error_in_the_conductance_percent": 0.4}, "PBEsol": {"specific_resistance_fOhm_m2": 0.66, "conductance_per_fOhm_m2": 0.6521, "perfect_crystal's_ballistic_conductance_per_fOhm_m2": 1.14, "percent_of_channels_reflected": 43.0, "program's_estimate_of_the_k_sum's_error_in_the_conductance_percent": 0.4}, "LAK": {"specific_resistance_fOhm_m2": 0.699, "conductance_per_fOhm_m2": 0.6343, "perfect_crystal's_ballistic_conductance_per_fOhm_m2": 1.14, "percent_of_channels_reflected": 44.4, "program's_estimate_of_the_k_sum's_error_in_the_conductance_percent": 0.4}}, "clean_boundary's_specific_resistance_fOhm_m2": {"r²SCAN": 0.157, "PBEsol": 0.155, "LAK": 0.162}, "added_resistance_fOhm_m2": {"r²SCAN": 0.53, "PBEsol": 0.505, "LAK": 0.537}, "added_as_percent_of_the_clean": {"r²SCAN": 338, "PBEsol": 325, "LAK": 331}, "agreement": "All 3 methods with a value have it raise the resistance, by 325% to 338%.", "in_r²SCAN": {"guest's_neighbours_within_1.25_times_its_shortest_bonds_A": {"Cu": [1.99, 2.11, 2.12, 2.13, 2.13, 2.19]}, "widening_over_the_clean_boundary_A": 0.19, "grains'_slide_from_the_start_A": 0.93, "largest_change_in_a_distance_under_3.5_A_from_the_start_A": 0.76, "guest's_Bader_charge_e": -1.09}, "notes_on_the_results": {"doubts": ["From its start at the searched site the grains slid by 0.9 Å, and neighbours' distances changed by up to 0.8 Å. So the boundary has changed its form, and the added resistance includes that.", "In r²SCAN and PBEsol and LAK this cell or the clean one lacks the second, refined self-consistent run, so their difference is less sure."]}}], "the_boundary": {"about": "In r²SCAN, for the clean boundary in the periodic bicrystal. A bond joins atoms within 3.05 Å. An atom is disturbed if its neighbours lie, as a root mean square, over a tenth of the shortest bond from their places in either grain.", "lattice_constants_A": [3.576, 3.576, 3.576], "energy_J_m2": 0.951, "excess_volume_A3_per_A2": 0.25, "repeat's_area_A2": 23.9, "the_boundary's_plane_is": "no mirror or glide plane", "disturbed_atoms_per_nm2": 41.8, "net_bonds_missing_per_nm2": 16.7, "shortest_distances_A": {"bicrystal": {"Cu–Cu": 2.31}, "bulk": {"Cu–Cu": 2.53}}}, "structure_at_4.18_guests_per_nm2": {"guest's_place_among_the_atoms_between_counted_from_0": 19, "repeat_in_the_plane_A": [[4.1288, 3.8621, 0.0], [-2.0644, 3.8621, 0.0]], "lower_crystal": {"fills_the_heights_below_A": 3.228, "vectors_A": [[-2.0644, 3.8621, 0.0], [-4.1288, -3.8621, 0.0], [0.0, -2.4828, 0.4778]], "atoms_A": [["Cu", -0.834, 3.978, 6.334]]}, "atoms_between_A": [["Cu", 1.23, 3.426, 3.464], ["Cu", -0.835, 4.804, 3.949], ["Cu", -0.838, 2.324, 4.422], ["Cu", 3.293, 3.708, 4.898], ["Cu", 1.228, 5.083, 5.379], ["Cu", 1.226, 2.601, 5.85], ["Cu", -0.835, 3.975, 6.34], ["Cu", 3.288, 5.36, 6.817], ["Cu", 1.227, 6.748, 7.28], ["Cu", 1.226, 4.256, 7.778], ["Cu", 1.221, 1.77, 8.231], ["Cu", -0.834, 3.138, 8.741], ["Cu", 3.267, 4.547, 9.23], ["Cu", 1.229, 5.949, 9.646], ["Cu", 1.221, 3.381, 10.188], ["Cu", -0.875, 4.781, 10.57], ["Cu", -0.839, 2.359, 11.198], ["Cu", 3.224, 3.712, 11.663], ["Cu", 1.12, 5.13, 11.875], ["O", -0.383, 1.384, 13.033], ["Cu", 1.283, 2.807, 13.022], ["Cu", -0.799, 4.136, 13.028], ["Cu", 1.111, 5.136, 14.182], ["Cu", 3.216, 3.715, 14.392], ["Cu", -0.85, 2.362, 14.863], ["Cu", -0.887, 4.785, 15.486], ["Cu", 1.208, 3.386, 15.865], ["Cu", 1.213, 5.956, 16.41], ["Cu", 3.251, 4.551, 16.825], ["Cu", -0.849, 3.145, 17.318], ["Cu", 1.204, 1.778, 17.823], ["Cu", 1.207, 4.264, 18.276], ["Cu", 1.208, 6.757, 18.777], ["Cu", 3.268, 5.368, 19.24], ["Cu", -0.856, 3.984, 19.716], ["Cu", 1.206, 2.61, 20.201], ["Cu", 1.205, 5.09, 20.673], ["Cu", 3.272, 3.715, 21.159]], "upper_crystal": {"fills_the_heights_above_A": 21.392, "vectors_A": [[2.0644, -3.8621, 0.0], [4.1288, 3.8621, 0.0], [0.0, 2.4828, 0.4778]], "atoms_A": [["Cu", 3.27, 2.884, 18.764]]}}, "run_times": ["r²SCAN relaxation between two leads, in our DFT code (67 atoms): 10 s on one H200.", "r²SCAN relaxation of a bicrystal and its third vector, in our DFT code, 2 runs (200 to 201 atoms): 397 to 687 s each on 32 vCPUs (AMD EPYC 9755, Intel Xeon).", "r²SCAN relaxation between two leads, in our DFT code (269 atoms): 790 s on 32 vCPUs (AMD EPYC).", "r²SCAN transmission in our DFT code, 3 runs (99 to 397 atoms): 64 to 612 s each on one H100.", "PBEsol transmission in our DFT code, 3 runs (99 to 397 atoms): 55 to 469 s each on one H100.", "LAK transmission in our DFT code, 3 runs (99 to 397 atoms): 87 to 535 s each on one H100.", "r²SCAN relaxation of a bicrystal and its third vector, in our DFT code, 2 runs (50 to 51 atoms): 92 to 93 s each on 16 vCPUs (AMD EPYC).", "r²SCAN relaxation between two leads, in our DFT code (68 atoms): 22 s on one H100."]}